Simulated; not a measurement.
{"formula": "TbMn4Al8", "space_group": "I4/mmm", "property": "relaxed structure and formation energy", "method": {"name": "r²SCAN", "program": "our DFT code", "known_error": "On magnetic metals in our tests, it missed measured formation enthalpies by 0.08 eV per atom and volumes by 2% on average. Its competing phases and elements may have used one too. Put on one zero, their energies agreed within 0.13 meV per atom in nine of ten, but about one magnetic run in fifty ended in another state."}, "notes": ["A learned potential took the relaxation's first steps, and DFT finished it. No distortion of lower symmetry was looked for, except any that an order of spins or orbitals brings, so the crystal may be unstable against one.", "The hull is built from a list of measured and predicted phases of these elements, in the same method. Most of those were relaxed by a learned potential and then loosely by DFT, which in a few left the potential's cell as it was.", "The states at the Fermi level are averaged over about 0.1 eV.", "A label such as Al1 counts that element's sites, in the structure's order.", "Our list of phases has no other structure of this formula, so none was compared.", "Tb is calculated as trivalent, with its 4f electrons held in the core, so their moment and levels are left out. Its PAW file is pslibrary's, regenerated with an added f projector that was set by agreement with VASP.", "Holding 4f in the core leaves false steps in formation energy from one lanthanide to the next. The energy above the hull mostly cancels these steps. A frozen 4f shell overstates the lanthanides' contraction. In our r²SCAN tests against measured cells, insulators' volumes were typically 2% too large with Pr or Nd and 1 to 2% too small with Dy to Tm, against 0.5% too large with Y, La or Lu.", "A non-collinear magnetic order, of which none was calculated, may be lower.", "r²SCAN can give a metal moments that are too large, or that the real one lacks, and can choose the wrong order."], "caution": "Some of these results are doubtful; see the notes after them.", "values": {"formation_energy_eV_per_atom": -0.371, "energy_above_hull_meV_per_atom": 0, "band_gap_eV": 0.0, "states_at_fermi_level_per_eV_per_atom": 0.3, "unenhanced_sommerfeld_coefficient_mJ_per_K2_per_mol_of_atoms": 0.71, "density_g_per_cm3": 4.9, "volume_Å3_per_atom": 15.49, "magnetic_order_without_4f_moments": "antiferromagnetic", "kind_of_order_is_decided_in_this_method": true, "net_moment_without_4f_moments_μB_per_formula_unit": 0.0, "dimensions_of_bonding": 3, "is_polar": false, "nearest_neighbours_Å": {"Mn–Mn": 2.54, "Mn–Al": 2.57, "Tb–Al": 3.05}, "neighbours": {"Tb": "12 Al (4 at 3.05 and 8 at 3.22 Å) and 8 Mn at 3.39 Å", "Mn": "2 Mn at 2.54 Å, 8 Al (4 at 2.57 and 4 at 2.69 Å) and 2 Tb at 3.39 Å [icosahedron]", "Al1": "4 Mn at 2.69 Å, 9 Al (5 at 2.76 to 2.85 and 4 at 3.23 Å) and 1 Tb at 3.05 Å", "Al2": "4 Mn at 2.57 Å, 6 Al (2 at 2.76, 2 at 2.78 and 2 at 2.85 Å) and 2 Tb at 3.22 Å [distorted icosahedron]"}, "lowest_mixture_of_other_formulas": [{"formula": "MnAl", "space_group": "P4/mmm", "share_of_atoms": 0.385, "formation_energy_eV_per_atom": -0.324, "structure_is_from": "the Materials Project"}, {"formula": "Mn3Al5", "space_group": "I4/mmm", "share_of_atoms": 0.308, "formation_energy_eV_per_atom": -0.283, "structure_is_from": "Alexandria"}, {"formula": "TbAl3", "space_group": "P6_3/mmc", "share_of_atoms": 0.308, "formation_energy_eV_per_atom": -0.485, "structure_is_from": "the Materials Project"}], "energy_above_that_mixture_meV_per_atom": -10}, "structure": {"cell": {"a": 8.897, "c": 5.088}, "sites": [["Tb", "2a", 0, 0, 0], ["Mn", "8f", 0.25, 0.25, 0.25], ["Al", "8i", 0.3423, 0, 0], ["Al", "8j", 0.2787, 0.5, 0]], "relaxed_in": "r²SCAN", "before_relaxation": {"source": "a calculated one from the Materials Project", "space_group": "I4/mmm", "cell": {"a": 8.789, "c": 5.151}, "sites": [["Tb", "2a", 0, 0, 0], ["Mn", "8f", 0.25, 0.25, 0.25], ["Al", "8i", 0.3367, 0, 0], ["Al", "8j", 0.2747, 0.5, 0]]}}, "notes_on_the_results": {"notes": ["The formation energy is relative to hcp Tb (taken without spin, though weak 5d moments would lower it by about 20 meV per atom), antiferromagnetic δ-Mn (lower in r²SCAN than its usual form) and fcc Al.", "The relaxed crystal is itself among the listed phases, one from the Materials Project, and the Materials Project or the COD lists a sample in its space group.", "Against the structure on which the magnetic orders were first compared, the lowest one's relaxation strains the crystal by up to 2.2% and shifts atoms by up to 0.04 Å."]}, "run_times": {"relaxation_and_ground_state": ["The learned potential PET-OMat, first guess at the structure, which DFT may not use (13 atoms): 11 s on 4 vCPUs (AMD EPYC).", "Our DFT code, r²SCAN single point, 6 runs (13 atoms): from 5 s (45 k-points, spin-polarised) to 29 s (500 k-points, spin-polarised) on 4 vCPUs, summing to 82 s.", "Our DFT code, r²SCAN single point, 10 runs (spin-polarised): from 9 s (13 atoms, 160 k-points, light settings) to 35 s (52 atoms, 40 k-points, light settings) on 16 vCPUs (AMD EPYC), summing to 3.0 min.", "Our DFT code, r²SCAN relaxation, 2 runs (13 atoms, spin-polarised): 40 s (500 k-points, 4 steps) and 42 s (180 k-points, 7 steps) on 4 vCPUs (Intel Xeon 6975P-C).", "Our DFT code, r²SCAN relaxation, 2 runs (spin-polarised, 6 steps): 16 s (13 atoms, 180 k-points) and 22 s (26 atoms, 90 k-points) on 16 vCPUs (AMD EPYC).", "Our DFT code, r²SCAN single point with band energies (26 atoms, 250 k-points, bands at 77 k-points, spin-polarised): 38 s on 16 vCPUs (AMD EPYC).", "Together these used 81 vCPU-minutes."]}}